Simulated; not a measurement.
{"formula": "Pb5S2I6", "space_group": "C2/m", "property": "the gap in a hybrid whose exact exchange follows the crystal's screening at every distance", "method": {"name": "a range-separated dielectric-dependent hybrid, starting from the crystal as relaxed in r²SCAN+rVV10", "program": "dft", "run_in": "DD-RSH-CAM with spin–orbit coupling", "in_general": "DD-RSH-CAM (Chen et al., 2018, Phys. Rev. Materials 2, 073803) has full exact exchange at short range, and at long range a share 1/ε∞, by r²SCAN. Elements beyond Ni bring spin–orbit coupling, except beside some lanthanides. Zero-point motion is omitted. On 37 semiconductors without O or Cu, at measured cells, its mean error was 0.16 eV, and plain HSE06's 0.22. Many oxides' gaps are 0.5 to 1 eV too wide. The DFT code gives the permittivity, the screening and the levels. Our own scripts fit the range, and find the band edges, taking levels between the k-mesh's points from a like hybrid of shorter range."}, "values": {"band_gap_by_DD-RSH-CAM_in_eV": 2.26, "excess_of_the_least_direct_gap_over_the_band_gap_by_DD-RSH-CAM_in_eV": 0.05, "electronic_permittivity_by_r²SCAN": 6.99, "inverse_range_of_the_screening_in_Å⁻¹": 1.15}, "structure": {"cell": {"a": 14.4, "b": 4.451, "c": 14.642, "beta": 98.04}, "sites": [["Pb", "2a", 0, 0, 0], ["Pb", "4i", 0.127, 0, 0.4637], ["Pb", "4i", 0.216, 0, 0.7606], ["S", "4i", 0.281, 0, 0.5951], ["I", "4i", 0.1193, 0, 0.2036], ["I", "4i", 0.3633, 0, 0.0645], ["I", "4i", 0.4268, 0, 0.3557]], "relaxed_in": "r²SCAN+rVV10", "starting_structure": "a measured one from the Crystallography Open Database"}, "notes_on_the_results": {"notes": ["The DFT code calculated the crystal as relaxed in r²SCAN+rVV10, with no atom moved, and made its orbitals self-consistent in the dielectric-dependent hybrid DD-RSH-CAM. Here its share of exact exchange falls from 100% at short range to 14.3% at long range, and the rest is PBE's. The share is half way down when two electrons are 0.41 Å apart.", "The share at long range is the inverse of the electronic permittivity, which by perturbation theory in r²SCAN is 6.99, the mean of the principal values 6.55, 6.85 and 7.58.", "The inverse range, μ = 1.15 Å⁻¹, is fitted to the screening, as calculated at 1962 wavevectors in the random-phase approximation on r²SCAN's bands.", "Band gap in DD-RSH-CAM, with spin–orbit coupling: 2.26 eV, indirect, from the zone-boundary point k = (1, 0, 0) to the zone-boundary point k = (1, 0, −0.5). At their nearest, the two edges' k-points lie 0.22 Å⁻¹ apart. The least direct gap is 2.31 eV, at the zone-boundary point k = (1, 0, 0). Without the coupling the band gap is 2.74 eV, and direct. The change that the coupling makes was found on a coarser k-mesh. Here k is in the reciprocal axes of the conventional cell."]}, "run_times": {"this_calculation": ["r²SCAN DFPT permittivity and Born charges with their ground state (13 atoms, 40 k-points, further k-points of its own for the field's response): 62 s on 16 vCPUs (Intel Xeon).", "RPA@r²SCAN dielectric matrix at one q-point with its ground state (13 atoms, 3 k-points, 1,938 empty bands, 150 eV screening cutoff): 1.8 min on 16 vCPUs (Intel Xeon).", "DD-RSH-CAM single point, 2 runs (13 atoms): 77 s (15 k-points) and 2.2 min (24 k-points) on 16 vCPUs.", "DD-RSH-CAM's screened stand-in single point with band energies, 2 runs (13 atoms): 5.5 min (15 k-points, bands at 7 k-points) and 6.8 min (24 k-points, bands at 5 k-points) on 16 vCPUs (Intel Xeon).", "r²SCAN+SOC single point with band energies (13 atoms, 15 k-points, with a search for the band edges over many further k-points): 23 s on 16 vCPUs (Intel Xeon).", "DD-RSH-CAM+SOC single point (13 atoms, 15 k-points): 39 min on 16 vCPUs (Intel Xeon).", "DD-RSH-CAM's screened stand-in+SOC single point with band energies (13 atoms, 15 k-points, bands at 2 k-points): 6.0 min on 32 vCPUs (AMD EPYC).", "Together these used 19 vCPU-hours."]}}